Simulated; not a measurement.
{"formula": "IrS2", "space_group": "Pnma", "property": "an insulator's quasiparticle gap, as photoemission measures it", "method": {"name": "G₀W₀, starting from the crystal as relaxed in r²SCAN", "program": "dft", "settings": {"start": "HSE06"}, "as_run": ["G₀W₀ from HSE06, by the DFT code, on the structure that r²SCAN relaxed in the DFT code, with the screening's full dependence on frequency and without spin–orbit coupling or phonons."], "by_quantity": ["band gap, least direct gap: G₀W₀ from HSE06"], "in_general": "One step of many-body perturbation theory corrects a starting functional's band edges for screened exchange and correlation. Excitons, phonons and spin–orbit coupling, which usually lower absorption edges, are left out. Started from r²SCAN it averaged 0.1 eV above 24 simple solids' measured gaps, and started from HSE06 0.3, scattering by 0.2. Those tests extrapolated the basis, where this calculation takes the DFT code's correction for it, and their errors needn't hold where compact d or f levels form a band edge. The DFT code calculates the quasiparticle levels. Our own scripts extrapolate them in k-points, apply the DFT code's correction for the incomplete basis, interpolate the corrections onto the crystal's denser bands, and for heavy atoms may estimate spin–orbit coupling from its effect in r²SCAN."}, "notes": ["G₀W₀ from HSE06, by the DFT code, on the structure that r²SCAN relaxed in the DFT code, with the screening's full dependence on frequency and without spin–orbit coupling or phonons."], "caution": "Some of these results are doubtful; see the notes after them.", "values": {"band_gap_by_G₀W₀_from_HSE06_in_eV": 1.16, "least_direct_gap_by_G₀W₀_from_HSE06_in_eV": 1.22, "excess_of_the_least_direct_gap_over_the_band_gap_by_G₀W₀_from_HSE06_in_eV": 0.06}, "structure": {"cell": {"a": 19.947, "b": 3.58, "c": 5.655}, "sites": [["Ir", "4c", 0.0773, 0.25, 0.0733], ["Ir", "4c", 0.3039, 0.25, 0.0588], ["S", "4c", 0.1236, 0.25, 0.4531], ["S", "4c", 0.2633, 0.25, 0.6793], ["S", "4c", 0.3591, 0.25, 0.4366], ["S", "4c", 0.4914, 0.25, 0.7232]], "relaxed_in": "r²SCAN", "starting_structure": "a measured one from the Crystallography Open Database"}, "notes_on_the_results": {"notes": ["Band gap by G₀W₀: 1.16 eV, indirect, from a point near k = (0, 0.14, 0.17) to Γ. The least direct gap is 1.22 eV, at Γ. Other k-points, in another valley or along a flat band, lie so near an edge in energy that whether the gap is direct is too close to tell. Taken at face value, the conduction band is 0.02 eV higher at the zone-boundary point k = (0, 0.5, 0.5) than at Γ. Here k is in the reciprocal axes of the conventional cell.", "In HSE06, G₀W₀'s two edge states lie 1.13 eV apart. With bare exact exchange in place of HSE06's exchange and correlation they would lie 6.2 eV apart, so screening takes back 5.0 eV. The quasiparticles' weights Z are 0.78 at the top and 0.78 at the bottom.", "Convergence: 30 k-points, with the screening and the empty bands cut off at 100 eV, give an unconverged 1.12 eV between the final edge states. Extrapolating the mesh, from 18 and 30 points, changes that by +0.01 eV. The DFT code's own correction for the incomplete basis, taken from two further runs on that finer mesh, one without it and one with it and with the program's own choice of bands and screening cutoff, changes those states' separation by +0.04 eV. An edge lies between the mesh's points, where the correction is interpolated. The numerical error is about ±0.25 eV, mostly from the basis. That error's share from the basis isn't measured for this crystal, but is taken as 40% of the correction, and at least 0.25 eV.", "The compact d levels of Ir converge very slowly with the basis in GW, so where they form a band edge, the gap rests on the DFT code's correction for that basis, and may be off by a few tenths of an eV. But its accuracy isn't established for Ir, where the error may be larger. Spin–orbit coupling changes r²SCAN's gap by under 0.02 eV."], "on_the_method": {"caveats": ["The compact d levels of Ir converge very slowly with the basis in GW, so where they form a band edge, the gap rests on the DFT code's correction for that basis, and may be off by a few tenths of an eV. But its accuracy isn't established for Ir, where the error may be larger.", "An edge lies between the mesh's points, where the correction is interpolated. The numerical error is about ±0.25 eV, mostly from the basis. That error's share from the basis isn't measured for this crystal, but is taken as 40% of the correction, and at least 0.25 eV."], "uncertainty_of_the_calculation": {"band gap": "0.25 eV"}}}, "run_times": {"this_calculation": ["G₀W₀@HSE06 quasiparticle energies with their ground state (24 atoms, 18 k-points, 1,033 bands, 100 eV screening cutoff): 24 min on 16 vCPUs (AMD EPYC).", "G₀W₀@HSE06 quasiparticle energies with their ground state (24 atoms, 30 k-points, 1,033 bands, 100 eV screening cutoff): 34 min on 60 vCPUs (Intel Xeon).", "G₀W₀@HSE06 quasiparticle energies without the basis correction, with their ground state (24 atoms, 30 k-points, 1,033 bands, 100 eV screening cutoff): 2.2 min on 16 vCPUs (Intel Xeon).", "G₀W₀@HSE06 quasiparticle energies with the basis correction, with their ground state (24 atoms, 30 k-points, 645 bands, 100 eV screening cutoff): 2.2 min on 16 vCPUs (Intel Xeon).", "r²SCAN single point with band energies (24 atoms, 56 k-points, bands at 13 k-points): 9 s on 16 vCPUs (AMD EPYC).", "r²SCAN single point with band energies (24 atoms, 56 k-points, bands at 5 k-points): 30 s on 4 vCPUs (Intel Xeon).", "r²SCAN+SOC single point with band energies (24 atoms, 36 k-points, with a search for the band edges over many further k-points): 14 min on 16 vCPUs (AMD EPYC).", "Together these used 45 vCPU-hours."]}}